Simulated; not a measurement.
{"formula": "Rb2RuO2F4", "space_group": "C2/m", "property": "Bader charges", "method": {"name": "r²SCAN, with Bader's analysis of the density", "program": "our DFT code", "known_error": "In our tests on over 100 crystals, our DFT code's and VASP's mean charges of an element differed by 0.01 e in the median, and by about 0.3 e at most, in perchlorates, where our DFT code's match a calculation with all the electrons."}, "notes": ["A Bader charge is not an oxidation state: in a salt it's usually smaller, and in an alloy it also counts how the atoms share the space.", "Our own script averages the atoms' charges, and gives any maximum of the density on a bond between two like atoms of a non-metal or metalloid to those atoms.", "The remaining notes are on the crystal's structure and ground state.", "The gap in r²SCAN is typically 20 to 30% too narrow, by our tests."], "structure": {"cell": {"a": 10.044, "b": 6.096, "c": 4.77, "beta": 90.79}, "sites": [["Rb", "4i", 0.3395, 0, 0.7041], ["Ru", "2a", 0, 0, 0], ["O", "4i", 0.131, 0, 0.2338], ["F", "8j", 0.0886, 0.2366, 0.7887]], "relaxed_in": "r²SCAN", "starting_structure": "a calculated one from the Alexandria database"}, "values": {"mean_charges_e": {"Rb": 0.92, "Ru": 2.39, "O": -0.72, "F": -0.69}, "mean_basin_volumes_Å3": {"Rb": 24.0, "Ru": 9.4, "O": 15.3, "F": 14.5}}, "ground_state": {"method": "r²SCAN", "program": "our DFT code", "energy_above_hull_meV_per_atom": 0, "magnetic_order": "none"}, "repeats": [{"of": "Bader's analysis", "report": ["The program critic2 divided VASP's r²SCAN density of our DFT code's structure among the atoms by Bader's method.", "Bader charges, in e, as each element's mean: Rb +0.92, Ru +2.36, O −0.71 and F −0.69."]}], "run_times": {"this_property": ["Our DFT code, r²SCAN single point with Bader charges (9 atoms, 256 k-points): 18 s on 4 vCPUs (Intel Xeon)."]}}